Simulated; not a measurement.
{"series": "the passivants of one As vacancy (at As97, a vacancy of As) in a stack of Al₂O₃ on As-terminated In₀.₅Ga₀.₅As(001), by the passivant", "what_changes": "the passivant", "about": "These values are gathered from the members' own records, and the series may have further members that aren't given here. A pair of members is compared in the methods that have both. The methods disagree on it if two put it in opposite orders, each by more than any stated margin, and it's otherwise too close to tell if one is within that margin. Signs are counted likewise. A percentage is null where the mean size is within the margin. Agreement between methods doesn't show that they're right.", "quantities": [{"quantity": "the binding energy against the free atoms or radicals, in eV, with the Fermi level at mid-gap in In₀.₅Ga₀.₅As", "methods_and_checks": ["Plane-wave PAW DFT, with waves that fade out about a cutoff of 510 eV and end at 561, the one k-point (¼, ¼, ¼) and 0.01 eV of Gaussian smearing. The meta-GGA r²SCAN and the screened hybrid HSE06 each relaxed all the atoms, at a fixed lattice. The learned potential PET-MAD proposed the forms. Each defect is in its lowest held charge, and a group such as OH is whole unless a note says otherwise. A layer's band edges are calculated apart, in the same functional on a k-mesh, and lined up by the potential at its inner atoms. They are the bulk material's, and lack a thin layer's confinement, though a monolayer's are those of the lone sheet. A crystal's have r²SCAN's shift from spin–orbit coupling, which nothing else has, and a glass's lie in the tails of its bands. Against 10 measured activation energies of H₂'s reaction with dangling bonds and of the H's loss, with zero-point terms, HSE06 was 0.35 eV off on average (16% of their size). That missed our marks, but beat predicting no change between like cases. The others' mean misses were: HISS 0.36 eV (17%), r²SCAN 0.39 eV (18%). At the Si and Ge of a channel, its barriers counted from H₂ in the gas were on average 0.33 eV too low (21%), and its energies to free an H atom 0.48 eV too high (18%). Some of the measured barriers count from H₂ dissolved in the oxide, which could move that first error by 0.1 eV (6%) either way. Those are all in Si, SiGe, SiC or SiO₂, and no other material's, passivant's or step's energy was checked. r²SCAN's anharmonic X–H stretches were on average 2.6% from 12 measured ones, some of them on free surfaces. That failed our check, as it did no better between like cases than predicting no change. Against 10 measured levels of dangling bonds at Si and SiC under SiO₂, HSE06 was 0.58 eV off on average (28% of the gap). That failed our check, as it did no better between like cases than predicting no change. On Si its +1/0 levels were on average 0.31 eV too low (28%), and its 0/−1 levels 0.13 eV too high (12%). On SiC those of a C adatom over a second-layer C, which may not be the measured centre, were 2.01 eV too high (62%). Against 46 measured levels of main-group defects in bulk crystals, placed in the middle of such stacks' channels, HSE06 gave a value for 43, and was 0.13 eV off on average (7% of the gap). That missed our marks, but beat predicting no change between like cases. Against 24 measured levels of transition metals placed likewise, HSE06 was 0.18 eV off on average (13% of the gap). That passed our check. Against 9 measured levels in insulators, which are less surely assigned, HSE06 gave a value for 7, and was 0.54 eV off on average (8% of the insulator's calculated gap), mostly too low. That missed our marks, but beat predicting no change between like cases. Against 36 measured valence offsets at insulators, HSE06 was 0.73 eV off on average (36% of their size), mostly too low. That missed our marks, but beat predicting no change between like cases. HSE06's isotropic hyperfine couplings were a median of 22% from 9 measured ones. That missed our marks, but beat predicting no change between like cases. For Al₂O₃ on As-terminated In₀.₅Ga₀.₅As(001), the HSE06 barrier for holes from In₀.₅Ga₀.₅As into amorphous Al₂O₃, as a mean over its interfaces, is 1.17 eV (44%) over one laboratory's measurement. For Al₂O₃ on As-terminated In₀.₅Ga₀.₅As(001), the HSE06 barrier for electrons from the valence edge of In₀.₅Ga₀.₅As into amorphous Al₂O₃, as a mean over its interfaces, is 1.76 eV (52%) under the median of 2 laboratories' measurements. On Al₂O₃ on As-terminated In₀.₅Ga₀.₅As(001): Its faces' As was allowed to bond to the film's metal but not to O, which sets a large dipole. Seven As atoms there are threefold. In HSE06 the film's bands, and probably its defects' levels with them, lie 1.7 eV lower against the channel than on a cation-terminated (001) face, and the barrier for electrons is 1.1 eV in place of 2.8. Measured barriers are nearer the latter."], "members": [{"member": "2 F", "note": "At mid-gap HSE06 has the charge +1 when bare, and +1 with the passivant. With the passivant: In charge −1 the atoms ended in different forms in HSE06 and r²SCAN, so part of their difference is one of structure. ", "HSE06": 10.89, "HISS": 11.26, "r²SCAN": 11.43}, {"member": "2 H", "note": "At mid-gap HSE06 has the charge +1 when bare, and +1 with the passivant. In HSE06's charge +5 the passivant has left the defect's own atoms, and bonds to As100 and O222. In HSE06's charge +4 the passivant has left the defect's own atoms, and bonds to As100 and O222. In HSE06's charge +3 the passivant has left the defect's own atoms, and bonds to As100 and O222. In HSE06's charge +2 the passivant has left the defect's own atoms, and bonds to As100 and O222. With the passivant: In charge −1 the atoms ended in different forms in HSE06 and r²SCAN, so part of their difference is one of structure. ", "HSE06": 4.91, "HISS": 5.15, "r²SCAN": 5.15}, {"member": "Cl", "note": "At mid-gap HSE06 has the charge +1 when bare, and +2 with the passivant. With the passivant: In HSE06 these atoms have left their sites in the clean stack, by up to 2.1 Å: in charge 0, Cl248. The energies and levels of such a charge include that rearrangement. ", "HSE06": 3.84, "HISS": 4.03, "r²SCAN": 4.06}, {"member": "F", "note": "At mid-gap HSE06 has the charge +1 when bare, and +2 with the passivant. With the passivant: In charge 0 the atoms ended in different forms in HSE06 and r²SCAN, so part of their difference is one of structure. ", "HSE06": 5.49, "HISS": 5.71, "r²SCAN": 5.7}, {"member": "H", "note": "At mid-gap HSE06 has the charge +1 when bare, and +2 with the passivant. In HSE06's charge +4 the passivant has left the vacancy's neighbours, and bonds only to O222. That charge's energies and levels are those of the open vacancy with the passivant beside it. ", "HSE06": 2.84, "HISS": 2.97, "r²SCAN": 2.87}, {"member": "N", "note": "At mid-gap HSE06 has the charge +1 when bare, and 0 with the passivant. ", "HSE06": 4.99, "HISS": 4.86, "r²SCAN": 5.26}, {"member": "NH", "note": "At mid-gap HSE06 has the charge +1 when bare, and +1 with the passivant. With the passivant: In HSE06 these atoms have left their sites in the clean stack, by up to 1.5 Å: in charge 0 and −1, N248. The energies and levels of such a charge include that rearrangement. ", "HSE06": 4.87, "HISS": 4.86, "r²SCAN": 5.11}, {"member": "O", "note": "At mid-gap HSE06 has the charge +1 when bare, and +1 with the passivant. With the passivant: In HSE06 these atoms have left their sites in the clean stack, by up to 2.1 Å: in charge 0, O248; in charge −1, O248 and Al113. The energies and levels of such a charge include that rearrangement. ", "HSE06": 6.06, "HISS": 6.24, "r²SCAN": 6.45}, {"member": "S", "note": "At mid-gap HSE06 has the charge +1 when bare, and +1 with the passivant. With the passivant: In HSE06 these atoms have left their sites in the clean stack, by up to 1.9 Å: in charge −1, S248. The energies and levels of such a charge include that rearrangement. ", "HSE06": 5.19, "HISS": 5.35, "r²SCAN": 5.44}], "agreement": {"margin": 0.05, "all methods": {"on_each_member's_sign": {"agree": 9, "disagree": 0}, "on_each_pair's_order": {"agree": 33, "disagree": 1, "too_close_to_tell": 2}}, "HISS against HSE06": {"on_each_member's_sign": {"agree": 9, "disagree": 0}, "on_each_pair's_order": {"agree": 33, "disagree": 1, "too_close_to_tell": 2}, "mean_difference": 0.15, "mean_absolute_difference_as_percent_of_the_mean_size": 3.3, "mean_absolute_difference_in_changes_between_members_as_percent_of_their_mean_size": 7.3}, "r²SCAN against HSE06": {"on_each_member's_sign": {"agree": 9, "disagree": 0}, "on_each_pair's_order": {"agree": 35, "disagree": 0, "too_close_to_tell": 1}, "mean_difference": 0.266, "mean_absolute_difference_as_percent_of_the_mean_size": 4.9, "mean_absolute_difference_in_changes_between_members_as_percent_of_their_mean_size": 6.7}}}, {"quantity": "the energy that passivation takes up, in eV, with atoms exchanged with their elements and the Fermi level at mid-gap in In₀.₅Ga₀.₅As", "methods_and_checks": ["Plane-wave PAW DFT, with waves that fade out about a cutoff of 510 eV and end at 561, the one k-point (¼, ¼, ¼) and 0.01 eV of Gaussian smearing. The meta-GGA r²SCAN and the screened hybrid HSE06 each relaxed all the atoms, at a fixed lattice. The learned potential PET-MAD proposed the forms. Each defect is in its lowest held charge, and a group such as OH is whole unless a note says otherwise. A layer's band edges are calculated apart, in the same functional on a k-mesh, and lined up by the potential at its inner atoms. They are the bulk material's, and lack a thin layer's confinement, though a monolayer's are those of the lone sheet. A crystal's have r²SCAN's shift from spin–orbit coupling, which nothing else has, and a glass's lie in the tails of its bands. Against 10 measured activation energies of H₂'s reaction with dangling bonds and of the H's loss, with zero-point terms, HSE06 was 0.35 eV off on average (16% of their size). That missed our marks, but beat predicting no change between like cases. The others' mean misses were: HISS 0.36 eV (17%), r²SCAN 0.39 eV (18%). At the Si and Ge of a channel, its barriers counted from H₂ in the gas were on average 0.33 eV too low (21%), and its energies to free an H atom 0.48 eV too high (18%). Some of the measured barriers count from H₂ dissolved in the oxide, which could move that first error by 0.1 eV (6%) either way. Those are all in Si, SiGe, SiC or SiO₂, and no other material's, passivant's or step's energy was checked. r²SCAN's anharmonic X–H stretches were on average 2.6% from 12 measured ones, some of them on free surfaces. That failed our check, as it did no better between like cases than predicting no change. Against 10 measured levels of dangling bonds at Si and SiC under SiO₂, HSE06 was 0.58 eV off on average (28% of the gap). That failed our check, as it did no better between like cases than predicting no change. On Si its +1/0 levels were on average 0.31 eV too low (28%), and its 0/−1 levels 0.13 eV too high (12%). On SiC those of a C adatom over a second-layer C, which may not be the measured centre, were 2.01 eV too high (62%). Against 46 measured levels of main-group defects in bulk crystals, placed in the middle of such stacks' channels, HSE06 gave a value for 43, and was 0.13 eV off on average (7% of the gap). That missed our marks, but beat predicting no change between like cases. Against 24 measured levels of transition metals placed likewise, HSE06 was 0.18 eV off on average (13% of the gap). That passed our check. Against 9 measured levels in insulators, which are less surely assigned, HSE06 gave a value for 7, and was 0.54 eV off on average (8% of the insulator's calculated gap), mostly too low. That missed our marks, but beat predicting no change between like cases. Against 36 measured valence offsets at insulators, HSE06 was 0.73 eV off on average (36% of their size), mostly too low. That missed our marks, but beat predicting no change between like cases. HSE06's isotropic hyperfine couplings were a median of 22% from 9 measured ones. That missed our marks, but beat predicting no change between like cases. For Al₂O₃ on As-terminated In₀.₅Ga₀.₅As(001), the HSE06 barrier for holes from In₀.₅Ga₀.₅As into amorphous Al₂O₃, as a mean over its interfaces, is 1.17 eV (44%) over one laboratory's measurement. For Al₂O₃ on As-terminated In₀.₅Ga₀.₅As(001), the HSE06 barrier for electrons from the valence edge of In₀.₅Ga₀.₅As into amorphous Al₂O₃, as a mean over its interfaces, is 1.76 eV (52%) under the median of 2 laboratories' measurements. On Al₂O₃ on As-terminated In₀.₅Ga₀.₅As(001): Its faces' As was allowed to bond to the film's metal but not to O, which sets a large dipole. Seven As atoms there are threefold. In HSE06 the film's bands, and probably its defects' levels with them, lie 1.7 eV lower against the channel than on a cation-terminated (001) face, and the barrier for electrons is 1.1 eV in place of 2.8. Measured barriers are nearer the latter."], "members": [{"member": "2 F", "note": "At mid-gap HSE06 has the charge +1 when bare, and +1 with the passivant. With the passivant: In charge −1 the atoms ended in different forms in HSE06 and r²SCAN, so part of their difference is one of structure. ", "HSE06": -9.33, "HISS": -9.96, "r²SCAN": -9.72}, {"member": "2 H", "note": "At mid-gap HSE06 has the charge +1 when bare, and +1 with the passivant. In HSE06's charge +5 the passivant has left the defect's own atoms, and bonds to As100 and O222. In HSE06's charge +4 the passivant has left the defect's own atoms, and bonds to As100 and O222. In HSE06's charge +3 the passivant has left the defect's own atoms, and bonds to As100 and O222. In HSE06's charge +2 the passivant has left the defect's own atoms, and bonds to As100 and O222. With the passivant: In charge −1 the atoms ended in different forms in HSE06 and r²SCAN, so part of their difference is one of structure. ", "HSE06": -0.38, "HISS": -0.63, "r²SCAN": -0.48}, {"member": "Cl", "note": "At mid-gap HSE06 has the charge +1 when bare, and +2 with the passivant. With the passivant: In HSE06 these atoms have left their sites in the clean stack, by up to 2.1 Å: in charge 0, Cl248. The energies and levels of such a charge include that rearrangement. ", "HSE06": -2.54, "HISS": -2.83, "r²SCAN": -2.77}, {"member": "F", "note": "At mid-gap HSE06 has the charge +1 when bare, and +2 with the passivant. With the passivant: In charge 0 the atoms ended in different forms in HSE06 and r²SCAN, so part of their difference is one of structure. ", "HSE06": -4.71, "HISS": -5.07, "r²SCAN": -4.84}, {"member": "H", "note": "At mid-gap HSE06 has the charge +1 when bare, and +2 with the passivant. In HSE06's charge +4 the passivant has left the vacancy's neighbours, and bonds only to O222. That charge's energies and levels are those of the open vacancy with the passivant beside it. ", "HSE06": -0.58, "HISS": -0.71, "r²SCAN": -0.54}, {"member": "N", "note": "At mid-gap HSE06 has the charge +1 when bare, and 0 with the passivant. ", "HSE06": -0.09}, {"member": "NH", "note": "At mid-gap HSE06 has the charge +1 when bare, and +1 with the passivant. With the passivant: In HSE06 these atoms have left their sites in the clean stack, by up to 1.5 Å: in charge 0 and −1, N248. The energies and levels of such a charge include that rearrangement. ", "HSE06": -1.41, "HISS": -1.56, "r²SCAN": -1.65}, {"member": "O", "note": "At mid-gap HSE06 has the charge +1 when bare, and +1 with the passivant. With the passivant: In HSE06 these atoms have left their sites in the clean stack, by up to 2.1 Å: in charge 0, O248; in charge −1, O248 and Al113. The energies and levels of such a charge include that rearrangement. ", "HSE06": -3.34, "HISS": -3.71, "r²SCAN": -3.63}, {"member": "S", "note": "At mid-gap HSE06 has the charge +1 when bare, and +1 with the passivant. With the passivant: In HSE06 these atoms have left their sites in the clean stack, by up to 1.9 Å: in charge −1, S248. The energies and levels of such a charge include that rearrangement. ", "HSE06": -2.35, "HISS": -2.66, "r²SCAN": -2.49}]}, {"quantity": "the level +1/0 with the passivant, in eV over the valence edge of In₀.₅Ga₀.₅As"}, {"quantity": "the level +1/−1 with the passivant, in eV over the valence edge of In₀.₅Ga₀.₅As"}, {"quantity": "the level 0/−1 with the passivant, in eV over the valence edge of In₀.₅Ga₀.₅As"}, {"quantity": "the level +2/+1 with the passivant, in eV over the valence edge of In₀.₅Ga₀.₅As"}, {"quantity": "the level +2/0 with the passivant, in eV over the valence edge of In₀.₅Ga₀.₅As"}]}